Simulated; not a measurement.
{"formula": "MgRu2O6", "space_group": "P4_2/mnm", "property": "infrared spectrum", "method": {"name": "PBEsol+U (U = 3.5 eV on Ru), from the harmonic vibrations at Γ and the Born charges", "program": "dft", "known_error": "In our tests of r²SCAN on 200 measured infrared and Raman lines of 41 crystals, half of the frequencies were within 1.6% and nine in ten within 7%, soft ones worst, but no intensity was compared with a measurement; none of those tests was in PBEsol+U."}, "notes": ["By symmetry, the optical modes are 4A1g + 2B1g + 4B2g + 6Eg, seen in Raman spectra alone; 4A2u + 8Eu, seen in infrared spectra alone; and A1u + 2A2g + 5B1u + B2u, seen in neither.", "The lines are at their harmonic, transverse frequencies. Stability away from Γ wasn't calculated. Only some are described one by one, mostly the strongest. Intensities are areas, averaged over directions and for a mole of the formula as it's written. A relative one has the largest as 100, and is null where symmetry forbids the line. Brackets give the direction of the field that is absorbed. Only the main shares of the kinetic energy are given. A line with no motion named may still stretch bonds.", "The remaining notes are on the crystal's structure and ground state.", "r²SCAN can choose the wrong magnetic order, or give one to a crystal that really has none."], "caution": "The crystal's structure or ground state is in some doubt; see the notes after the results.", "values": {"infrared_active_lines": 12, "strongest_line_cm-1": null}, "structure": {"cell": {"a": 4.603, "c": 9.025}, "sites": [["Mg", "2a", 0, 0, 0], ["Ru", "4e", 0, 0, 0.3291], ["O", "4f", 0.3176, 0.3176, 0], ["O", "8j", 0.2986, 0.2986, 0.3253]], "relaxed_in": "r²SCAN", "starting_structure": "a calculated one from the Open Quantum Materials Database"}, "ground_state": {"method": "r²SCAN", "program": "dft", "energy_above_hull_meV_per_atom": 0, "magnetic_order": "antiferromagnetic"}, "notes_on_the_results": {"notes": ["Perturbation theory here doesn't take r²SCAN with spin, so the crystal was relaxed again in PBEsol+U, with a U of 3.5 eV on Ru. These results are for that crystal, and the structure that is given is the one from which it began. The new cell is 0.2% smaller, and its gap on the k-mesh is 0.42 eV. In r²SCAN the gap is only 0.23 eV, under the 0.3 eV that we ask of an infrared spectrum. So the spectrum's numbers are only as calculated, and none but the number of lines counts as a value.", "The Born charges, as means over directions and each element's atoms, are 2.35 for Mg, 7.16 for Ru and −2.78 for O.", "The remaining notes are on the crystal's structure and ground state.", "Without a U, the gap in r²SCAN of a compound with moments on an open d shell can be several times too narrow.", "The ground state leaves out spin–orbit coupling, which is strong on Ru, and can change or remove the moments, and with them the order and any gap."]}, "run_times": {"this_property": ["PBEsol+U single point, 14 runs (18 atoms, spin-polarised): from 11 s (75 k-points) to 75 s (256 k-points) on 4 vCPUs, summing to 5.4 min.", "PBEsol+U search for the lowest filling of the orbitals, 2 runs (18 atoms, 18 k-points, spin-polarised, light settings): 4 s each on 4 vCPUs (AMD EPYC).", "PBEsol+U relaxation (18 atoms, 100 k-points, spin-polarised, 4 steps): 21 s on 16 vCPUs (AMD EPYC).", "PBEsol+U single point with band energies (18 atoms, 192 k-points, bands at 72 k-points, spin-polarised): 22 s on 16 vCPUs (AMD EPYC).", "PBEsol+U single point with band energies (18 atoms, 192 k-points, bands at 12 k-points, spin-polarised): 63 s on 4 vCPUs (Intel Xeon).", "PBEsol+U DFPT Γ-point phonons, permittivity and Born charges with their ground state (18 atoms, 192 k-points, 1,568-point k-mesh for the field's response in a reduced basis, spin-polarised): 17 min on 16 vCPUs (Intel Xeon).", "Together these used 5.0 vCPU-hours."]}}